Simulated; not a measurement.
{"series": "Ions by the loss of X from Zr(OH)2X, in the gas", "what_changes": "the ligand X", "about": "These values are gathered from the members' own records, and the series may have further members that aren't given here. A pair of members is compared in the methods that have both. The methods disagree on it if two put it in opposite orders, each by more than any stated margin, and it's otherwise too close to tell if one is within that margin. Signs are counted likewise. A percentage is null where the mean size is within the margin. Agreement between methods doesn't show that they're right.", "quantities": [{"quantity": "the threshold at 0 K of dissociative attachment, with the electron on what is lost, in eV", "methods_and_checks": ["A threshold is the least energy that an electron has to bring for the parts at rest, with no barrier or resonance calculated, and a negative one means that the step gives out energy. Single points in PySCF, in a triple-zeta basis with diffuse functions (quadruple zeta for CCSD(T)), on ωB97X-D3(BJ) structures, with a shared spin–orbit shift and, unless the value is vertical, zero-point energy. A member may never have been made. Each ion has the lowest form that any start reached. Other isomers weren't searched for, and may lie lower. Thresholds of attachment aren't checked against measurements."], "members": [{"member": "e⁻ + ZrCp(OH)2 → Zr(OH)2 + Cp⁻ (X = Cp)", "note": "The methods disagree on the spin of Zr(OH)2: the singlet is lower in ωB97M-V, by up to 0.05 eV. The relaxed Zr(OH)2 is taken as the triplet in every method.", "ωB97M-V": 2.88, "PBE0-D3(BJ)": 2.79, "r²SCAN-D4": 2.73, "B2GP-PLYP-D3(BJ)": 2.91, "CCSD(T)": 2.91}, {"member": "e⁻ + ZrF(OH)2 → Zr(OH)2 + F⁻ (X = F)", "note": "The methods disagree on the spin of Zr(OH)2: the singlet is lower in ωB97M-V, by up to 0.05 eV. The relaxed Zr(OH)2 is taken as the triplet in every method.", "ωB97M-V": 3.67, "PBE0-D3(BJ)": 3.59, "r²SCAN-D4": 3.65, "B2GP-PLYP-D3(BJ)": 3.62, "CCSD(T)": 3.67}, {"member": "e⁻ + ZrCl(OH)2 → Zr(OH)2 + Cl⁻ (X = Cl)", "note": "The methods disagree on the spin of Zr(OH)2: the singlet is lower in ωB97M-V, by up to 0.05 eV. The relaxed Zr(OH)2 is taken as the triplet in every method.", "ωB97M-V": 1.93, "PBE0-D3(BJ)": 1.88, "r²SCAN-D4": 1.89, "B2GP-PLYP-D3(BJ)": 1.98, "CCSD(T)": 1.96}, {"member": "e⁻ + Zr(NMe2)(OH)2 → Zr(OH)2 + NMe2⁻ (X = NMe2, dimethylamido)", "note": "The methods disagree on the spin of Zr(OH)2: the singlet is lower in ωB97M-V, by up to 0.05 eV. The relaxed Zr(OH)2 is taken as the triplet in every method.", "ωB97M-V": 3.58, "PBE0-D3(BJ)": 3.53, "r²SCAN-D4": 3.47, "B2GP-PLYP-D3(BJ)": 3.67, "CCSD(T)": 3.66}, {"member": "e⁻ + Zr(OH)3 → Zr(OH)2 + OH⁻ (X = OH, hydroxo)", "note": "The methods disagree on the spin of Zr(OH)2: the singlet is lower in ωB97M-V, by up to 0.05 eV. The relaxed Zr(OH)2 is taken as the triplet in every method.", "ωB97M-V": 4.04, "PBE0-D3(BJ)": 3.97, "r²SCAN-D4": 3.97, "B2GP-PLYP-D3(BJ)": 4.01, "CCSD(T)": 4.01}], "agreement": {"margin": 0.05, "all methods": {"on_each_member's_sign": {"agree": 5, "disagree": 0}, "on_each_pair's_order": {"agree": 9, "disagree": 0, "too_close_to_tell": 1}}, "PBE0-D3(BJ) against ωB97M-V": {"on_each_member's_sign": {"agree": 5, "disagree": 0}, "on_each_pair's_order": {"agree": 10, "disagree": 0}, "mean_difference": -0.068, "mean_absolute_difference_as_percent_of_the_mean_size": 2.1, "mean_absolute_difference_in_changes_between_members_as_percent_of_their_mean_size": 2.2}, "r²SCAN-D4 against ωB97M-V": {"on_each_member's_sign": {"agree": 5, "disagree": 0}, "on_each_pair's_order": {"agree": 10, "disagree": 0}, "mean_difference": -0.078, "mean_absolute_difference_as_percent_of_the_mean_size": 2.4, "mean_absolute_difference_in_changes_between_members_as_percent_of_their_mean_size": 6.6}, "B2GP-PLYP-D3(BJ) against ωB97M-V": {"on_each_member's_sign": {"agree": 5, "disagree": 0}, "on_each_pair's_order": {"agree": 9, "disagree": 0, "too_close_to_tell": 1}, "mean_difference": 0.018, "mean_absolute_difference_as_percent_of_the_mean_size": 1.6, "mean_absolute_difference_in_changes_between_members_as_percent_of_their_mean_size": 7.2}, "CCSD(T) against ωB97M-V": {"on_each_member's_sign": {"agree": 5, "disagree": 0}, "on_each_pair's_order": {"agree": 9, "disagree": 0, "too_close_to_tell": 1}, "mean_difference": 0.022, "mean_absolute_difference_as_percent_of_the_mean_size": 1.1, "mean_absolute_difference_in_changes_between_members_as_percent_of_their_mean_size": 5.0}}}, {"quantity": "the threshold at 0 K of dissociative ionisation, in eV", "methods_and_checks": ["A threshold is the least energy that an electron has to bring for the parts at rest, with no barrier or resonance calculated, and a negative one means that the step gives out energy. Single points in PySCF, in a triple-zeta basis with diffuse functions (quadruple zeta for CCSD(T)), on ωB97X-D3(BJ) structures, with a shared spin–orbit shift and, unless the value is vertical, zero-point energy. A member may never have been made. Each ion has the lowest form that any start reached. Other isomers weren't searched for, and may lie lower. The check that follows covers only the members that are marked as within it. On 16 measured thresholds of dissociative ionisation (of halomethanes, three hydrides and three carbonyls), ωB97M-V is off by a mean of 0.25 eV (2.1%), which passes the limit of 3% that was set beforehand, as do its trends."], "members": [{"member": "e⁻ + ZrCp(OH)2 → Zr(OH)2⁺ + Cp + 2 e⁻ (X = Cp)", "ωB97M-V": 10.71, "PBE0-D3(BJ)": 10.64, "r²SCAN-D4": 10.53, "B2GP-PLYP-D3(BJ)": 10.87, "CCSD(T)": 10.88}, {"member": "e⁻ + ZrF(OH)2 → Zr(OH)2⁺ + F + 2 e⁻ (X = F)", "ωB97M-V": 13.05, "PBE0-D3(BJ)": 12.93, "r²SCAN-D4": 13.05, "B2GP-PLYP-D3(BJ)": 13.09, "CCSD(T)": 13.16}, {"member": "e⁻ + ZrCl(OH)2 → Zr(OH)2⁺ + Cl + 2 e⁻ (X = Cl)", "ωB97M-V": 11.56, "PBE0-D3(BJ)": 11.52, "r²SCAN-D4": 11.57, "B2GP-PLYP-D3(BJ)": 11.61, "CCSD(T)": 11.63}, {"member": "e⁻ + Zr(NMe2)(OH)2 → Zr(OH)2⁺ + NMe2 + 2 e⁻ (X = NMe2, dimethylamido)", "ωB97M-V": 10.09, "PBE0-D3(BJ)": 10.04, "r²SCAN-D4": 9.97, "B2GP-PLYP-D3(BJ)": 10.26, "CCSD(T)": 10.33}, {"member": "e⁻ + Zr(OH)3 → Zr(OH)2⁺ + OH + 2 e⁻ (X = OH, hydroxo)", "ωB97M-V": 11.79, "PBE0-D3(BJ)": 11.67, "r²SCAN-D4": 11.69, "B2GP-PLYP-D3(BJ)": 11.87, "CCSD(T)": 11.94}], "agreement": {"margin": 0.05, "all methods": {"on_each_member's_sign": {"agree": 5, "disagree": 0}, "on_each_pair's_order": {"agree": 10, "disagree": 0}}, "PBE0-D3(BJ) against ωB97M-V": {"on_each_member's_sign": {"agree": 5, "disagree": 0}, "on_each_pair's_order": {"agree": 10, "disagree": 0}, "mean_difference": -0.08, "mean_absolute_difference_as_percent_of_the_mean_size": 0.7, "mean_absolute_difference_in_changes_between_members_as_percent_of_their_mean_size": 3.3}, "r²SCAN-D4 against ωB97M-V": {"on_each_member's_sign": {"agree": 5, "disagree": 0}, "on_each_pair's_order": {"agree": 10, "disagree": 0}, "mean_difference": -0.078, "mean_absolute_difference_as_percent_of_the_mean_size": 0.7, "mean_absolute_difference_in_changes_between_members_as_percent_of_their_mean_size": 7.1}, "B2GP-PLYP-D3(BJ) against ωB97M-V": {"on_each_member's_sign": {"agree": 5, "disagree": 0}, "on_each_pair's_order": {"agree": 10, "disagree": 0}, "mean_difference": 0.1, "mean_absolute_difference_as_percent_of_the_mean_size": 0.9, "mean_absolute_difference_in_changes_between_members_as_percent_of_their_mean_size": 5.3}, "CCSD(T) against ωB97M-V": {"on_each_member's_sign": {"agree": 5, "disagree": 0}, "on_each_pair's_order": {"agree": 10, "disagree": 0}, "mean_difference": 0.148, "mean_absolute_difference_as_percent_of_the_mean_size": 1.3, "mean_absolute_difference_in_changes_between_members_as_percent_of_their_mean_size": 5.7}}}, {"quantity": "the threshold at 0 K of dissociative attachment, with the electron on what remains, in eV", "methods_and_checks": ["A threshold is the least energy that an electron has to bring for the parts at rest, with no barrier or resonance calculated, and a negative one means that the step gives out energy. Single points in PySCF, in a triple-zeta basis with diffuse functions (quadruple zeta for CCSD(T)), on ωB97X-D3(BJ) structures, with a shared spin–orbit shift and, unless the value is vertical, zero-point energy. A member may never have been made. Each ion has the lowest form that any start reached. Other isomers weren't searched for, and may lie lower. Thresholds of attachment aren't checked against measurements."], "members": [{"member": "e⁻ + ZrCp(OH)2 → Zr(OH)2⁻ + Cp (X = Cp)", "ωB97M-V": 4.01, "PBE0-D3(BJ)": 4.07, "r²SCAN-D4": 4.01, "B2GP-PLYP-D3(BJ)": 4.16, "CCSD(T)": 3.99}, {"member": "e⁻ + ZrF(OH)2 → Zr(OH)2⁻ + F (X = F)", "ωB97M-V": 6.35, "PBE0-D3(BJ)": 6.37, "r²SCAN-D4": 6.53, "B2GP-PLYP-D3(BJ)": 6.39, "CCSD(T)": 6.28}, {"member": "e⁻ + ZrCl(OH)2 → Zr(OH)2⁻ + Cl (X = Cl)", "ωB97M-V": 4.86, "PBE0-D3(BJ)": 4.96, "r²SCAN-D4": 5.05, "B2GP-PLYP-D3(BJ)": 4.91, "CCSD(T)": 4.75}, {"member": "e⁻ + Zr(NMe2)(OH)2 → Zr(OH)2⁻ + NMe2 (X = NMe2, dimethylamido)", "ωB97M-V": 3.39, "PBE0-D3(BJ)": 3.48, "r²SCAN-D4": 3.46, "B2GP-PLYP-D3(BJ)": 3.55, "CCSD(T)": 3.44}, {"member": "e⁻ + Zr(OH)3 → Zr(OH)2⁻ + OH (X = OH, hydroxo)", "ωB97M-V": 5.09, "PBE0-D3(BJ)": 5.1, "r²SCAN-D4": 5.17, "B2GP-PLYP-D3(BJ)": 5.16, "CCSD(T)": 5.06}], "agreement": {"margin": 0.05, "all methods": {"on_each_member's_sign": {"agree": 5, "disagree": 0}, "on_each_pair's_order": {"agree": 10, "disagree": 0}}, "PBE0-D3(BJ) against ωB97M-V": {"on_each_member's_sign": {"agree": 5, "disagree": 0}, "on_each_pair's_order": {"agree": 10, "disagree": 0}, "mean_difference": 0.056, "mean_absolute_difference_as_percent_of_the_mean_size": 1.2, "mean_absolute_difference_in_changes_between_members_as_percent_of_their_mean_size": 3.6}, "r²SCAN-D4 against ωB97M-V": {"on_each_member's_sign": {"agree": 5, "disagree": 0}, "on_each_pair's_order": {"agree": 10, "disagree": 0}, "mean_difference": 0.104, "mean_absolute_difference_as_percent_of_the_mean_size": 2.2, "mean_absolute_difference_in_changes_between_members_as_percent_of_their_mean_size": 7.0}, "B2GP-PLYP-D3(BJ) against ωB97M-V": {"on_each_member's_sign": {"agree": 5, "disagree": 0}, "on_each_pair's_order": {"agree": 10, "disagree": 0}, "mean_difference": 0.094, "mean_absolute_difference_as_percent_of_the_mean_size": 2.0, "mean_absolute_difference_in_changes_between_members_as_percent_of_their_mean_size": 4.9}, "CCSD(T) against ωB97M-V": {"on_each_member's_sign": {"agree": 5, "disagree": 0}, "on_each_pair's_order": {"agree": 10, "disagree": 0}, "mean_difference": -0.036, "mean_absolute_difference_as_percent_of_the_mean_size": 1.2, "mean_absolute_difference_in_changes_between_members_as_percent_of_their_mean_size": 5.3}}}]}